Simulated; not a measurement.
{"formula": "Ba2Pt2In", "space_group": "Immm", "property": "Bader charges", "method": {"name": "r²SCAN, with Bader's analysis of the density", "program": "our DFT code", "known_error": "In our tests on over 100 crystals, our DFT code's and VASP's mean charges of an element differed by 0.01 e in the median, and by about 0.3 e at most, in perchlorates, where our DFT code's match a calculation with all the electrons."}, "notes": ["A Bader charge is not an oxidation state: in a salt it's usually smaller, and in an alloy it also counts how the atoms share the space.", "Our own script averages the atoms' charges, and gives any maximum of the density on a bond between two like atoms of a non-metal or metalloid to those atoms.", "Electrons between the atoms, as in an electride, count as an atom's unless the density has a maximum there.", "The values leave out spin–orbit coupling."], "caution": "The crystal's structure or ground state is in some doubt; see the notes after the results.", "values": {"mean_charges_e": {"Ba": 1.19, "Pt": -1.18, "In": -0.01}, "mean_basin_volumes_Å3": {"Ba": 27.1, "Pt": 28.9, "In": 26.9}}, "structure": {"cell": {"a": 4.594, "b": 6.022, "c": 10.034}, "sites": [["Ba", "4i", 0, 0, 0.3024], ["Pt", "4g", 0, 0.2662, 0], ["In", "2b", 0, 0.5, 0.5]], "relaxed_in": "r²SCAN", "starting_structure": "a calculated one from the Alexandria database"}, "ground_state": {"method": "r²SCAN", "program": "our DFT code", "energy_above_hull_meV_per_atom": 63, "magnetic_order": "ferromagnetic", "kind_of_order_is_decided_in_this_method": false}, "notes_on_the_results": {"notes": ["The remaining notes are on the crystal's structure and ground state.", "Another structure of this formula, one built by analogy with a form of Sr₂Pt₂In, in space group C2/c, lies 57 meV per atom below the crystal.", "The magnetic order is undecided, since the lowest states are too close to rank with confidence. DFT often gives a metal weak moments that the real one lacks, so this one's may not be real."]}, "run_times": {"this_property": ["Our DFT code, r²SCAN single point with Bader charges (5 atoms, 768 k-points, spin-polarised): 77 s on 4 vCPUs (AMD EPYC)."]}}